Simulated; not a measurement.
{"formula": "Sr4FeRuO8", "space_group": "Cmmm", "property": "lattice thermal conductivity", "of": {"temperature_K": 300}, "method": {"name": "the phonons' Boltzmann equation with three-phonon, four-phonon and isotope scattering but none by spins, and wave-like tunnelling between branches, on forces from r²SCAN+U", "program": "The DFT code, phono3py 4.13 and FourPhonon 1.3, with our own scripts for the force constants", "known_error": "In our test of r²SCAN near 300 K on 44 crystals that are bonded in three dimensions, it lay typically 13% above single crystals' measured values and 50% above polycrystals', and one in ten was off by a factor of 2. None of those was a metal or a magnet, or held hydrogen."}, "notes": ["Fe and Ru are ordered here on sites with like surroundings, over which a real sample may mix them at random. The conductivity is the ordered model's. Scattering by disorder is left out, so the disordered alloy's may be several times lower, above all where it mixes unlike masses.", "The conductivity is a mean over directions, for the perfect lattice as it is at 0 K, whether or not that survives to this temperature.", "The force constants were fitted to the forces in 50 randomly displaced supercells, with Born charges found by perturbation theory with PBEsol+U, on the crystal as relaxed in that, with a U of 3.5 eV on Fe and 3.5 eV on Ru.", "The strongest bonds set the cubic forces' share, which says little of a loosely held atom.", "The carriers' medians are weighted by the heat that each mode carries, and that of the free path needn't be the product of the other two. These medians follow whichever modes still carry the heat, so more scattering can raise them.", "Branches are counted from the lowest at each wavevector.", "The phonons' mesh has 486 wavevectors, and a listed mode's share of the heat is that of all its equivalent wavevectors together. The modes nearest Γ also stand for the longer waves that the mesh misses, so their shares, and those of the lowest frequencies, depend on the mesh.", "Tunnelling between branches is in the conductivity, and is left out of the shares of the heat and of the medians.", "An element's sites are numbered in the order in which the structure lists them.", "The heat capacity and the diffusivity too are the vibrations' alone.", "Wavevectors q are in the reciprocal axes of the conventional cell. After ≡ comes the shortest equivalent one.", "The remaining notes are on the crystal's structure and ground state.", "r²SCAN+U can choose the wrong magnetic order, or give one to a crystal that really has none."], "caution": "The crystal's structure or ground state is in some doubt; see the notes after the results.", "values": {"conductivity_W_per_m_K": 4.1, "conductivity_by_axis_W_per_m_K": {"a": 4.2, "b": 3.9, "c": 4.2}, "isotopically_pure_conductivity_W_per_m_K": 4.1, "conductivity_in_100_nm_grains_W_per_m_K": 3.0, "conductivity_by_axis_within_one_100_nm_grain_W_per_m_K": {"a": 3.2, "b": 2.7, "c": 3.1}, "frequency_below_which_heat_is_carried_in_100_nm_grains_cm-1": {"50%": 81, "90%": 306}, "percent_of_heat_by_the_lowest_three_branches_in_100_nm_grains": 55, "lattice_thermal_diffusivity_mm2_per_s": 1.6, "isochoric_heat_capacity_MJ_per_m3_K": 2.5, "heat_carriers": {"median_free_path_nm": 24, "median_speed_km_per_s": 3.3, "median_lifetime_ps": 7.8, "percent_of_heat_capacity_that_carries_half_the_heat": 0.65}, "frequency_below_which_heat_is_carried_cm-1": {"50%": 63, "90%": 238}, "percent_of_heat_by_frequency_cm-1": {"0 to 50": 35, "50 to 100": 33, "100 to 150": 11, "150 to 200": 7, "200 to 250": 4, "250 to 300": 2, "300 to 350": 2, "350 to 400": 1, "over 400": 4}, "percent_of_heat_by_branch": {"1": 22, "2": 26, "3": 19, "4": 1, "5": 1, "6": 1, "7 to 42": 30}, "modes_that_carry_the_most_heat": [{"branch": 3, "at": "q = (0, 1/3, 1/9)", "equivalent_wavevectors": 4, "frequency_cm-1": 70, "speed_km_per_s": 6.0, "lifetime_ps": 12, "percent_of_heat": 3.5}, {"branch": 3, "at": "q = (1/9, 0, 0)", "equivalent_wavevectors": 2, "frequency_cm-1": 42, "speed_km_per_s": 6.0, "lifetime_ps": 25, "percent_of_heat": 3.5}, {"branch": 3, "at": "q = (0, 0, 1/9)", "equivalent_wavevectors": 2, "frequency_cm-1": 42, "speed_km_per_s": 6.0, "lifetime_ps": 24, "percent_of_heat": 3.3}, {"branch": 3, "at": "q = (0, 1/3, 0)", "equivalent_wavevectors": 2, "frequency_cm-1": 58, "speed_km_per_s": 6.5, "lifetime_ps": 12, "percent_of_heat": 2.9}, {"branch": 2, "at": "q = (0, 1/3, 0)", "equivalent_wavevectors": 2, "frequency_cm-1": 31, "speed_km_per_s": 3.3, "lifetime_ps": 47, "percent_of_heat": 2.9}, {"branch": 3, "at": "q = (1/9, 0, 1/9)", "equivalent_wavevectors": 4, "frequency_cm-1": 60, "speed_km_per_s": 5.9, "lifetime_ps": 12, "percent_of_heat": 2.8}, {"branch": 1, "at": "q = (0, 1/3, 0)", "equivalent_wavevectors": 2, "frequency_cm-1": 29, "speed_km_per_s": 3.1, "lifetime_ps": 42, "percent_of_heat": 2.3}, {"branch": 2, "at": "q = (1/9, 0, 1/9)", "equivalent_wavevectors": 4, "frequency_cm-1": 33, "speed_km_per_s": 3.5, "lifetime_ps": 26, "percent_of_heat": 2.3}], "heat_capacity_weighted_anharmonic_linewidth_percent_of_frequency": 3.4, "cubic_forces_at_classical_thermal_displacements_percent_of_harmonic": 15, "four_phonon_percent_of_heat_carrying_phonons_scattering": 13, "tunnelling_percent_of_conductivity": 11}, "structure": {"cell": {"a": 5.532, "b": 12.564, "c": 5.535}, "sites": [["Sr", "4i", 0, 0.3545, 0], ["Sr", "4j", 0, 0.1439, 0.5], ["Fe", "2a", 0, 0, 0], ["Ru", "2c", 0.5, 0, 0.5], ["O", "4i", 0, 0.161, 0], ["O", "4j", 0, 0.3412, 0.5], ["O", "8o", 0.2532, 0, 0.2551]], "relaxed_in": "r²SCAN+U (U = 2.5 eV on Fe)", "starting_structure": "a calculated one from the Materials Project"}, "ground_state": {"method": "r²SCAN+U", "program": "dft", "energy_above_hull_meV_per_atom": 0, "magnetic_order": "antiferromagnetic"}, "notes_on_the_results": {"notes": ["The forces are those of the antiferromagnetic state that was calculated, at 0 K. Its spins then have less symmetry than the crystal, so the fit averages the force constants over their domains, and misses the harmonic forces by 3.7%. Heat that the spins carry is left out, and so is their scattering of phonons. That scattering would lower the lattice's part, above all where the spins are disordered. In our test at 300 K, MnF₂, MnO and MnTe, and NiO and Fe₂O₃ with a U, came out at 0.7 to 1.4 times their measured conductivities, but Cr₂O₃ at 3.4 times.", "The conductivity would be 21% higher without four-phonon scattering, and 1% lower in the relaxation-time approximation.", "Our own correction for the longest sound waves, which phono3py's mesh samples poorly, gives 15% of the conductivity.", "The grains' walls are taken to scatter every phonon. The conductivity in grains includes 0.46 W/(m K) of tunnelling, which was calculated again with the walls' scattering added to the modes' widths. The values by axis within one grain include tunnelling.", "Tunnelling isn't calculated again for the mean values without four-phonon scattering and with one isotope of each element, but is held at 0.46 W/(m K).", "By the fitted force constants, the lowest optical mode at Γ is 70 cm⁻¹, moving the atoms mostly along c, with 59% of its kinetic energy on O (24% on O1 and 20% on O3) and 41% on Sr (37% on Sr2); and the lowest mode of the waves that double the cell, at the zone-boundary point q = (1, 0, 0) ≡ (0, 1, 0), is 67 cm⁻¹, moving the atoms mostly along c, with 50% of its kinetic energy on Sr (29% on Sr2 and 21% on Sr1), 19% on Ru, 19% on O (13% on O3) and 12% on Fe. A mode can be low because its atoms are heavy, so these shares needn't show which atom is held most loosely.", "A separate calculation of its harmonic spectrum, by frozen waves, found no imaginary mode at its own wavevectors.", "The remaining notes are on the crystal's structure and ground state.", "In its magnetic order, a distortion shifts atoms by up to 0.02 Å, which is averaged out in the structure that is given.", "The crystal has moments on Ru, which has no U, and in our tests on such compounds the gap in r²SCAN+U was typically a third of HSE06's.", "The ground state leaves out spin–orbit coupling, which is strong on Ru, and can change or remove the moments, and with them the order and any gap."]}, "run_times": {"this_property": ["Drawing of randomly displaced supercells: 3 s on 4 vCPUs (Intel Xeon).", "r²SCAN+U single point, 54 runs (spin-polarised): from 30 s (84 atoms, 6 k-points) to 3.0 min (140 atoms, 12 k-points) on 16 vCPUs (AMD EPYC), summing to 64 min.", "PBEsol+U single point (28 atoms, 24 k-points, spin-polarised): 40 s on 4 vCPUs (AMD EPYC).", "PBEsol+U single point, 2 runs (28 atoms, spin-polarised): 24 s (120 k-points) and 32 s (128 k-points) on 16 vCPUs (AMD EPYC).", "PBEsol+U relaxation (28 atoms, 60 k-points, spin-polarised, 7 steps): 32 s on 16 vCPUs (AMD EPYC).", "PBEsol+U single point with band energies, 2 runs (28 atoms, 120 k-points, spin-polarised): 53 s (bands at 41 k-points) and 93 s (bands at 116 k-points) on 16 vCPUs (AMD EPYC).", "PBEsol+U DFPT permittivity and Born charges with their ground state (28 atoms, 120 k-points, further k-points of its own for the field's response, spin-polarised): 4.3 min on 16 vCPUs (AMD EPYC).", "phono3py and FourPhonon, phonon Boltzmann transport with three-phonon scattering and randomly sampled four-phonon processes, after a fit of force constants to given forces (14 atoms, 486 three-phonon q-points): 4.3 min on 16 vCPUs (AMD EPYC).", "Together these used 20 vCPU-hours."]}}